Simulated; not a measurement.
{"property": "XPS core-level shifts at a defect", "host": "wurtzite ZnO", "formula": "ZnO", "space_group": "P6_3mc", "defect": "Br on a site of O", "symbol": "Br_O(+1)", "charge": 1, "series": ["Core-level shifts of the host's atoms around a guest on a site of O in wurtzite ZnO"], "method": "Every value is calculated by DFT, and not measured, in the plane-wave PAW program VASP 6.6.1. The cell has 140 sites, on a lattice from r²SCAN in our DFT code, with one mean-value k-point, a cutoff of 410 eV, a finer grid for the density than usual and the PAW files Br_GW, O and Zn. The start is the lowest state of this charge in an earlier search of many sites, shapes and spins, in r²SCAN and HSE06. Its relaxation is in the meta-GGA r²SCAN, as a closed shell. That state's bonds, charges and core levels are used to choose at most three atoms, within 5.5 Å of the defect. On that structure, r²SCAN, the screened hybrid HSE06 and the GGA PBEsol give each one's binding energy as the difference of two total energies (ΔSCF), without and with a whole core hole. Its electron leaves the cell, the valence electrons relax, and the atoms and the other core electrons are held. The hole has no spin, and there is no spin–orbit coupling. Such an energy holds a constant of the PAW file, so only its shift is given, from a reference in the same supercell. Our own code aligns each cell with the perfect one by its far atoms' core levels, and takes out the potential of a charged defect's images, as Kumagai and Oba's point charges (Phys. Rev. B 89, 195205) in the crystal's calculated static permittivity. Bader charges are from critic2, with the smooth valence density summed in the whole density's basins, so they can differ from all-electron ones. The warm-ups start from neutral atoms' density, which in a charged cell draws a harmless warning from VASP's mixer (BRMIX).", "definitions": "A positive shift is to a higher binding energy. It's that between two peaks of one sample, with one Fermi level, in the limit of few defects. A defect that moves the Fermi level also moves all the peaks together, which isn't counted. A charged defect's own potential is counted, with no screening by free carriers or by a nearby defect of the other sign. The initial-state part is from the Kohn–Sham core level in the ground state, and the screening part is the rest, which is negative where the electrons screen the hole better than at the reference. The final state is the one that an SCF with a closed shell reached, and there are no satellites, widths or intensities. Few atoms lie beside a dilute defect, so a shift doesn't show that its peak could be seen. A small v is a vacancy.", "lab_check": "This method missed its lab check, whose mark was a mean miss of 25%. On 36 shifts of a host's atom with one or two known bonds changed, r²SCAN's mean miss was 0.63 eV, or 56% of the measured shifts' mean size (59% in HSE06 and 52% in PBEsol). Of the 34 that were measured at 0.3 eV or more, it gave 33 the right sign and 1 almost no shift, but it gave the smaller shift of Si–H in silicon the wrong sign. All are lines of O, C, Si, Ge or As, so no metal's line was checked, and none was measured at a lone defect in a bulk crystal. They are of the same bond at a surface, at an interface or in a film, where its strain, screening and charge differ. Our shift was too large in 13 of the 14 where our defect was charged (mostly O–H), and too small in 15 of the 22 where it was neutral. On 6 shifts between two forms of a guest, mostly in heavily doped or implanted samples, r²SCAN's mean miss was 2.55 eV (89%), with every sign right. Most of that miss is from two shifts in SiO₂ between forms of opposite charge, which it made about 2.5 times too large.", "known_error": "In our tests in r²SCAN, a cell about twice as large moved 35 shifts at 16 charged defects by a mean 0.02 eV (1.5% of their mean size) and at most 0.08, and 12 shifts at 6 neutral ones by a mean 0.04 eV (6%) and at most 0.15, at a deep defect in silicon. A cutoff of 600 eV with harder PAW files for the light elements moved 20 shifts by a mean 0.01 eV (0.7%). Like atoms' core levels in the perfect cells differ by up to 0.04 eV, and mostly by under 0.01, so a shift of under 0.1 eV means little. Searching 47 defects again, with three times the random moves, found a state that was over 0.1 eV lower at 5 of their 154 stable charges (3%), all in oxides.", "notes": ["Br's own line isn't given, as this defect is the reference for Br's other forms in this crystal."], "lines": [{"line": "Zn 2p", "atom": "Zn4", "which": "the Zn whose bonds the defect changes most, or one of several such, which is on or near a site of its own, 2.5 Å from the nearest part of the defect", "neighbours_in_r²SCAN": "3 O at 1.92 to 1.93 Å and 1 Br at 2.46 Å", "Bader_charge_in_r²SCAN_e": 1.21, "against": "the line of Zn in the perfect crystal", "shift_eV": {"r²SCAN": 0.95, "HSE06": 0.96, "PBEsol": 0.9}, "agreement_between_methods": "The three methods agree on the sign. They span 0.06 eV, or 6% of their mean size.", "parts_in_r²SCAN_eV": {"initial_state": 1.19, "screening": -0.24}, "alignment_and_images_included_in_r²SCAN_eV": 0.44, "reference_sites_in_r²SCAN": [{"neighbours": "4 O at 1.97 to 1.98 Å", "Bader_charge_e": 1.27}]}, {"line": "O 1s", "atom": "O17", "which": "of the O at and around the defect, the one with the largest initial-state shift, which is on or near a site of its own, 3.3 Å from the nearest part of the defect", "neighbours_in_r²SCAN": "4 Zn at 1.93 to 1.98 Å", "Bader_charge_in_r²SCAN_e": -1.27, "against": "the line of O in the perfect crystal", "shift_eV": {"r²SCAN": 0.48, "HSE06": 0.49, "PBEsol": 0.46}, "agreement_between_methods": "The three methods agree on the sign. They span 0.03 eV, or 6% of their mean size.", "parts_in_r²SCAN_eV": {"initial_state": 0.49, "screening": -0.01}, "alignment_and_images_included_in_r²SCAN_eV": 0.43, "reference_sites_in_r²SCAN": [{"neighbours": "4 Zn at 1.97 to 1.98 Å", "Bader_charge_e": -1.27}]}], "structure_in_r²SCAN": {"shape": "One Br lies on a 4-fold site of O, with 4 Zn at 2.45 to 2.50 Å.", "largest_force_eV_per_Å": 0.03, "triplet_above_the_closed_shell_at_this_structure_and_k_point_eV": 2.07, "nearest_and_most_shifted_atoms": {"columns": "atom, x, y and z (Å from the defect's middle), Bader charge (e), and initial-state shift (eV; O 1s and Zn 2p) from its own site in the perfect crystal, or for one of the defect's own atoms from its reference", "rows": ["Br1 0.000 0.000 0.000 -0.54 –", "Zn2 1.988 -1.165 0.846 +1.21 +1.18", "Zn3 -1.991 -1.162 0.847 +1.21 +1.18", "Zn4 -0.002 2.309 0.854 +1.21 +1.19", "Zn5 -0.006 -0.002 -2.497 +1.24 +1.02", "O6 -0.003 1.927 -2.634 -1.27 +0.41", "O7 1.662 -0.968 -2.640 -1.27 +0.41", "O8 -1.673 -0.969 -2.638 -1.27 +0.41", "Zn9 -0.003 -0.005 3.272 +1.29 +0.47", "O10 3.302 -0.006 0.052 -1.26 +0.48", "O11 -3.310 -0.006 0.055 -1.27 +0.48", "O12 1.652 2.877 0.056 -1.26 +0.49", "O13 -1.659 2.877 0.057 -1.26 +0.48", "O14 1.653 -2.881 0.045 -1.27 +0.48", "O15 -1.664 -2.879 0.047 -1.26 +0.48", "O16 1.645 -0.961 2.732 -1.27 +0.48", "O17 -0.004 1.904 2.740 -1.27 +0.49"]}, "primitive_cell_Å": ["3.2354 0.0000 0.0000", "-1.6177 2.8020 0.0000", "0.0000 0.0000 5.2115"], "supercell_matrix": [[2, 4, -1], [1, -3, -1], [-4, -3, -1]], "nearest_image_Å": 12.4}, "run_times": ["r²SCAN relaxation in VASP, with core levels and a triplet's single point (140 atoms): 472 s on 16 vCPUs (AMD EPYC).", "r²SCAN relaxation of the perfect cell in VASP, with core levels (140 atoms): 606 s on 16 vCPUs (AMD EPYC).", "r²SCAN single point in VASP, and its Bader charges in critic2, 2 runs (140 atoms): 343 to 525 s each on 16 vCPUs (AMD EPYC).", "r²SCAN single points without a core hole and with each, in VASP, from a semilocal warm-up, 3 runs (140 atoms): 625 to 909 s each on 16 vCPUs (AMD EPYC).", "HSE06 single point without a core hole, in VASP, from a semilocal warm-up, 2 runs (140 atoms): 999 to 1,363 s each on 16 vCPUs (AMD EPYC, Intel Xeon).", "HSE06 single point with a core hole, in VASP, from a semilocal warm-up, 4 runs (140 atoms): 1,057 to 1,996 s each on 16 vCPUs (AMD EPYC, Intel Xeon).", "PBEsol single points without a core hole and with each, in VASP, from a semilocal warm-up, 3 runs (140 atoms): 512 to 560 s each on 16 vCPUs (AMD EPYC).", "PBEsol single point without a core hole, in VASP, from a semilocal warm-up (140 atoms): 241 s on 16 vCPUs (AMD EPYC)."]}